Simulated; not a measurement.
{"formula": "K3Na2SnP3", "space_group": "Cmce", "property": "point defect", "of": {"defect": "Al on Sn's site"}, "method": {"name": "HSE06 supercell at one k-point, with the atoms held where r²SCAN+rVV10 left them after a search in PBEsol, and corrected for its size", "program": "VASP 6.6.1, with our DFT code for the band gap and the permittivities, and pydefect 0.10.1 for the correction", "known_error": "Only two deep acceptors' levels were checked, which were 0.06 and 0.13 eV deeper than measured; it binds localised holes less deeply than our study in r²SCAN, by up to 2 eV in the widest gaps."}, "notes": ["Charges from +3 to −1 were calculated, in a supercell of 72 atoms whose images lie 10.5 Å apart. There, at one mean-value k-point, away from Γ, VASP relaxed 17 defect structures with PBEsol, and then, with r²SCAN+rVV10, the best at each charge that the defect held. A relaxation stops, often at its first step in the second functional, once it is predicted to gain under 4 meV more in the first or 8 meV in the second, and that gain is counted. One that runs out of steps may have up to 50 meV left. The size correction (after Kumagai and Oba) uses a static permittivity of 8.6 to 13.2 by axis.", "This Al has no valence electron left to give once the defect's charge is −1, so at +1 the further holes are on the host's atoms. Only the nearest neighbours are listed, so longer bonds may be left out.", "The remaining notes are on the crystal's structure and ground state.", "The gap in r²SCAN+rVV10 is typically 20 to 30% too narrow, by our tests."], "caution": "Some of these results are doubtful; see the notes after them.", "values": {"host_band_gap_eV": 1.82, "stable_charges": [1, 0, -1], "transition_levels": [{"charges": "+1/0", "above_valence_band_eV": 0.55, "below_conduction_band_eV": 1.27}, {"charges": "0/-1", "above_valence_band_eV": 0.59, "below_conduction_band_eV": 1.24}]}, "structure": {"cell": {"a": 19.827, "b": 6.617, "c": 14.904}, "sites": [["K", "8f", 0, 0.2359, 0.1802], ["K", "16g", 0.1673, 0.228, 0.8239], ["Na", "8d", 0.0808, 0, 0], ["Na", "8d", 0.2446, 0, 0], ["Sn", "8d", 0.4114, 0, 0], ["P", "8f", 0, 0.2043, 0.407], ["P", "16g", 0.1583, 0.2205, 0.604]], "relaxed_in": "r²SCAN+rVV10", "starting_structure": "a calculated one from the Materials Project"}, "ground_state": {"method": "r²SCAN+rVV10", "program": "our DFT code", "energy_above_hull_meV_per_atom": 0, "magnetic_order": "none"}, "notes_on_the_results": {"notes": ["VASP then ran HSE06 on five of the defect's structures and on the perfect cell, with the atoms held. Those are the states that were stable in r²SCAN or might become so, and the hybrid hasn't tested any other charge. The valence-band top is the perfect cell's highest level, moved by r²SCAN's step from its k-point to the true top, and the gap of 1.8 eV is HSE06's by our DFT code. These values leave out spin–orbit coupling, which hardly changes the ground state's gap.", "As the Fermi level rises through the gap, the defect's charge goes from +1 to 0, then −1. (+1/0) lies 0.55 eV above the valence-band top and 1.27 eV below the conduction-band bottom. (0/−1) lies 0.59 eV above the valence-band top and 1.24 eV below the conduction-band bottom.", "Counting from the valence-band top, the study from r²SCAN+rVV10's energies, in the same gap, has (+2/+1) at 0.02 eV; (+1/0) unsettled at 0.12 eV; (0/−1) at 0.82 eV. That study's energy at a charge of 0 isn't plain r²SCAN's, whose self-interaction tends to spread a carrier. The trapped hole's energy is taken from its orbital, as calculated in the same structure without that carrier. Not all of that study's levels are settled.", "At a charge of −1, it has 4 P at 2.44 to 2.52 Å, where Sn had 4 P at 2.54 to 2.61 Å. At a charge of 0, with one unpaired electron and 80% of the atoms' spin on two P, it has 4 P at 2.41 to 2.47 Å, where Sn had 4 P at 2.54 to 2.61 Å. At a charge of +1, it has 4 P at 2.34 Å, where Sn had 4 P at 2.54 to 2.61 Å, and lies 0.6 Å off the site, and 2 P atoms have moved 0.9 Å towards the defect's site, and two P have formed a bond of 2.43 Å.", "With self-interaction taken out, the study in r²SCAN traps a hole 0.82 eV from the valence-band top, at a charge of 0. Methods can differ by half an eV or more on such a carrier, even on one structure.", "The charge 0 is stable by only 0.02 eV, which is within this method's error, so it may not be stable at all."]}, "run_times": {"this_property": ["Our DFT code, r²SCAN single point (36 atoms, 12 k-points): 25 s on 4 vCPUs (AMD EPYC).", "Our DFT code, r²SCAN single point (36 atoms, 48 k-points): 17 s on 16 vCPUs (AMD EPYC).", "Our DFT code, r²SCAN single point with band energies, 3 runs (36 atoms): from 10 s (24 k-points, bands at 4 k-points) to 27 s (12 k-points, bands at 59 k-points) on 16 vCPUs (AMD EPYC), summing to 57 s.", "Our DFT code, HSE06 single point with band energies (36 atoms, 6 k-points, bands at 2 k-points): 2.8 min on 32 vCPUs (Intel Xeon).", "Our DFT code, r²SCAN DFPT Γ-point phonons, permittivity and Born charges with their ground state (36 atoms, 16 k-points, further k-points of its own for the field's response): 3.0 min on 16 vCPUs (AMD EPYC).", "pydefect, finite-size charge corrections, 28 runs: 2 to 3 s each on 4 vCPUs, summing to 61 s.", "Its runs, timed or not, include those on the perfect crystal, and the semilocal search for the defect's structures."]}}